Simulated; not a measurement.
{"material": "amorphous Ti₅₄Hf₃₇Zr₉ oxide", "family": "amorphous high-κ oxides", "design": {"base": "Ti", "second": "Hf", "second_percent": 37, "third": "Zr", "third_percent": 9, "fourth": null, "fourth_percent": 0, "nitrogen": 0}, "nominal_atomic_percent": {"Hf": 12.33, "O": 66.67, "Ti": 18.0, "Zr": 3.0}, "method": "One cell of this glass, which learned potentials quenched from the melt and DFT then relaxed. One cell's values scatter about the glass's. Springs kept the hot anions from pairing. So fast a quench leaves more disorder than a real glass has, and the composition may really crystallise or unmix. VASP then calculated the cells in r²SCAN+rVV10 at one k-point, without spin. A cell counts as relaxed if no force is over 0.15 eV/Å. A learned potential proposes how the ions follow a strain or a field, and directions in which it slides are pinned. That can leave one cell's modulus a fifth too high. The moduli are Voigt's averages, an upper bound. Neighbours are counted within 1.32 times the cation's usual distance to its three nearest anions, and their means are over the cations. The mean bond length averages each kind of bond's median. The formation energy is from the elements' crystals and molecules, whose runs had their own cutoff and k-meshes, with no correction. The electrons' responses are plain r²SCAN's. The spectrum is of independent electrons on a finer mesh, with the empty bands raised by HSE06's shift. Tauc's line is fitted where α is 30,000 to 200,000 per cm, and no gap is given where it ends well below the cells' lowest transitions. The index is at 633 nm, from ε∞ in a finite field, with that spectrum's dispersion.", "check_against_measurements": {"summary": "Against measurements on dense films and bulk glasses of oxides and oxynitrides, this method's mean error, and its root-mean-square error in a change, were: density 1% low and 5% (45 cases); Young's modulus 18% low and 21% (29 cases); index 1% high and 3% (34 cases); dielectric constant κ 3% low and 37% (76 cases); Tauc gap 13% low and 23% (31 cases, and 1 with no value). Over amorphous materials of all sorts, they were 1% high and 2% for 50 bond lengths, and 1% high and 13% for 53 coordination numbers. No formation energy or thermal conductivity was compared.", "properties": {"density": {"bar": "met", "least_change_taken_as_resolved": "12%"}, "Young's modulus": {"bar": "missed, with an error in a change of 21% (23% among films), against a bar of 11% and 64% for predicting no change", "least_change_taken_as_resolved": "26%"}, "refractive index": {"bar": "missed, with an error in a change of 4.1% among films, against a bar of 3.5% and 19% for predicting no change", "least_change_taken_as_resolved": "7%"}, "dielectric constant κ": {"bar": "missed, with an error in a change of 37% (45% among films), against a bar of 15% and 90% for predicting no change", "least_change_taken_as_resolved": "57%"}, "Tauc gap": {"bar": "missed, with an error in a change of 23%, against a bar of 9% and 39% for predicting no change", "least_change_taken_as_resolved": "26%"}, "mean bond length": {"bar": "missed, with an error in a change of 2.7% among films, against a bar of 2% and 22% for predicting no change", "least_change_taken_as_resolved": "4%"}, "mean coordination number": {"bar": "missed, with an error in a change of 13% (15% among films), against a bar of 10% and 69% for predicting no change", "least_change_taken_as_resolved": "17%"}}}, "atoms_in_the_cell": {"Hf": 12, "O": 66, "Ti": 18, "Zr": 3}, "density_g_per_cm3": 6.3, "youngs_modulus_gpa": 124.611, "mean_coordination": 6.121, "mean_bond_length_angstrom": 2.025, "formation_energy_ev_per_atom": -3.479, "static_dielectric_constant": 25.643, "refractive_index": 2.295, "tauc_gap_ev": 4.096, "bulk_modulus_gpa": 119.431, "shear_modulus_gpa": 46.984, "electronic_dielectric_constant": 5.015, "hse06_gap_between_levels_at_gamma_ev": 4.113, "failures": [], "structure_from_the_learned_potential": {"cubic_cell_side_angstrom": 10.48, "positions_angstrom": {"Hf": [[7.956, 5.125, 7.469], [2.663, 4.76, 3.719], [1.483, 7.969, 2.335], [10.114, 4.78, 2.46], [2.357, 10.246, 0.088], [8.747, 9.588, 2.043], [8.616, 7.523, 4.659], [1.517, 7.264, 6.185], [2.442, 3.498, 0.19], [8.045, 6.243, 0.257], [0.563, 1.571, 4.409], [2.536, 3.632, 7.019]], "O": [[5.957, 5.391, 6.73], [4.013, 5.99, 4.494], [0.965, 1.203, 10.271], [4.37, 9.971, 1.046], [8.018, 7.012, 6.719], [1.008, 0.027, 5.721], [3.333, 3.322, 4.965], [0.821, 2.798, 6.154], [5.954, 0.568, 7.994], [6.565, 0.956, 5.082], [4.153, 2.452, 7.073], [5.859, 8.723, 6.501], [10.092, 5.344, 7.17], [2.073, 5.609, 10.276], [9.125, 0.01, 0.185], [10.029, 5.729, 0.682], [2.198, 9.842, 2.111], [8.506, 2.709, 0.912], [5.648, 4.732, 2.871], [6.902, 6.502, 4.453], [6.081, 3.361, 5.136], [3.067, 1.697, 1.114], [0.283, 9.654, 8.374], [6.047, 9.04, 9.316], [8.551, 3.7, 6.119], [4.658, 7.35, 8.107], [2.076, 8.251, 4.331], [0.585, 3.328, 1.231], [6.661, 4.478, 0.417], [6.875, 6.289, 8.949], [9.419, 7.081, 9.16], [10.254, 8.115, 5.979], [9.246, 1.209, 5.381], [3.526, 5.23, 7.75], [8.565, 8.112, 0.742], [9.647, 5.652, 4.437], [3.323, 4.409, 1.846], [4.838, 9.532, 3.532], [6.129, 7.17, 1.382], [8.804, 4.487, 9.251], [3.568, 0.652, 9.028], [1.224, 5.97, 2.844], [2.779, 8.78, 6.692], [4.158, 3.483, 9.536], [6.474, 3.62, 8.32], [0.71, 3.564, 3.817], [6.9, 10.108, 1.176], [4.875, 1.828, 3.281], [8.097, 9.328, 5.521], [9.942, 8.272, 3.119], [1.694, 5.264, 5.684], [0.796, 8.662, 0.445], [8.29, 3.07, 3.427], [3.461, 7.237, 1.896], [4.524, 5.925, 10.159], [6.23, 1.694, 10.196], [8.236, 9.32, 8.301], [1.502, 6.865, 8.154], [10.08, 0.823, 2.582], [1.443, 3.66, 8.771], [3.066, 8.674, 9.476], [7.26, 8.907, 3.337], [4.275, 0.147, 5.8], [8.347, 1.538, 8.795], [8.163, 5.405, 2.214], [2.487, 0.951, 3.979]], "Ti": [[4.731, 2.035, 5.112], [9.844, 8.819, 9.679], [7.152, 0.09, 9.608], [6.874, 7.932, 7.897], [5.181, 5.044, 8.562], [4.65, 5.968, 1.506], [3.147, 6.875, 9.133], [4.919, 1.897, 8.756], [2.667, 9.85, 5.115], [7.072, 3.943, 2.09], [3.738, 0.678, 2.45], [10.107, 1.678, 0.894], [5.666, 8.938, 1.88], [5.664, 5.332, 4.88], [7.684, 2.915, 9.68], [7.795, 2.42, 5.002], [10.346, 4.405, 5.648], [6.229, 9.674, 4.928]], "Zr": [[9.633, 9.986, 6.71], [0.327, 5.469, 9.232], [4.394, 9.476, 7.921]]}}, "structure_relaxed_by_dft": {"cubic_cell_side_angstrom": 10.453, "positions_angstrom": {"Hf": [[7.943, 5.117, 7.453], [2.644, 4.743, 3.711], [1.463, 7.941, 2.328], [10.073, 4.764, 2.461], [2.349, 10.207, 0.069], [8.731, 9.568, 2.043], [8.592, 7.5, 4.65], [1.516, 7.239, 6.156], [2.432, 3.458, 0.198], [8.016, 6.228, 0.272], [0.565, 1.556, 4.392], [2.518, 3.619, 7.005]], "O": [[5.94, 5.381, 6.714], [3.982, 5.989, 4.5], [0.985, 1.234, 10.24], [4.359, 9.925, 1.012], [7.989, 6.997, 6.7], [1.007, 0.012, 5.695], [3.32, 3.307, 4.958], [0.817, 2.78, 6.138], [5.951, 0.58, 7.964], [6.545, 0.947, 5.038], [4.158, 2.471, 7.06], [5.844, 8.706, 6.484], [10.066, 5.327, 7.154], [2.076, 5.607, 10.25], [9.112, 0.017, 0.184], [10.004, 5.724, 0.695], [2.199, 9.811, 2.096], [8.487, 2.719, 0.917], [5.62, 4.727, 2.871], [6.859, 6.505, 4.438], [6.07, 3.353, 5.126], [3.083, 1.681, 1.09], [0.303, 9.632, 8.363], [6.026, 9.028, 9.302], [8.523, 3.694, 6.102], [4.681, 7.321, 8.089], [2.055, 8.221, 4.317], [0.586, 3.325, 1.235], [6.626, 4.462, 0.426], [6.855, 6.262, 8.932], [9.377, 7.052, 9.128], [10.224, 8.091, 5.966], [9.224, 1.207, 5.371], [3.495, 5.228, 7.738], [8.546, 8.094, 0.734], [9.613, 5.639, 4.428], [3.307, 4.39, 1.836], [4.832, 9.507, 3.508], [6.129, 7.146, 1.365], [8.783, 4.479, 9.242], [3.549, 0.652, 8.988], [1.216, 5.951, 2.84], [2.793, 8.736, 6.656], [4.144, 3.473, 9.512], [6.468, 3.623, 8.306], [0.71, 3.553, 3.81], [6.893, 10.091, 1.169], [4.843, 1.821, 3.277], [8.078, 9.314, 5.502], [9.923, 8.247, 3.104], [1.691, 5.239, 5.679], [0.795, 8.636, 0.443], [8.282, 3.068, 3.426], [3.457, 7.209, 1.894], [4.521, 5.909, 10.129], [6.221, 1.694, 10.177], [8.214, 9.292, 8.289], [1.487, 6.861, 8.129], [10.062, 0.824, 2.576], [1.432, 3.656, 8.759], [3.052, 8.647, 9.423], [7.256, 8.872, 3.321], [4.254, 0.166, 5.801], [8.348, 1.547, 8.769], [8.121, 5.39, 2.22], [2.476, 0.948, 3.959]], "Ti": [[4.716, 2.03, 5.118], [9.808, 8.783, 9.649], [7.14, 0.092, 9.586], [6.829, 7.895, 7.892], [5.163, 5.04, 8.534], [4.639, 5.944, 1.5], [3.126, 6.841, 9.106], [4.904, 1.893, 8.738], [2.666, 9.822, 5.088], [7.04, 3.92, 2.094], [3.736, 0.658, 2.43], [10.081, 1.677, 0.881], [5.652, 8.908, 1.855], [5.632, 5.323, 4.87], [7.671, 2.916, 9.653], [7.772, 2.407, 4.995], [10.313, 4.383, 5.639], [6.229, 9.632, 4.905]], "Zr": [[9.614, 9.964, 6.704], [0.324, 5.459, 9.212], [4.375, 9.451, 7.883]]}}, "run_times": ["melt and quench on the learned potential PET-MAD-S 1.6 (with VASP's single points, to correct its pressure), 6 runs (99 to 102 atoms): 3,931 to 5,032 s each on 4 vCPUs (AMD EPYC, Intel Xeon).", "r²SCAN+rVV10 relaxation in VASP, 6 runs (99 to 102 atoms): 223 to 1,346 s each on 16 vCPUs (AMD EPYC, Intel Xeon).", "r²SCAN response to a field in VASP, 4 runs (99 to 102 atoms): 958 to 1,740 s each on 16 vCPUs (AMD EPYC, Intel Xeon).", "r²SCAN+rVV10 force constants in VASP, 4 runs (99 to 102 atoms): 817 to 1,574 s each on 16 vCPUs (AMD EPYC, Intel Xeon).", "r²SCAN+rVV10 elastic constants in VASP, 6 runs (99 to 102 atoms): 675 to 1,410 s each on 16 vCPUs (AMD EPYC, Intel Xeon).", "HSE06 levels in VASP, 4 runs (99 to 102 atoms): 178 to 280 s each on 16 vCPUs (AMD EPYC, Intel Xeon).", "r²SCAN optical spectrum in VASP, 4 runs (99 to 102 atoms): 627 to 855 s each on 16 vCPUs (AMD EPYC, Intel Xeon)."]}